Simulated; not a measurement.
{"formula": "Rb2AuCdO", "space_group": "P2_1/m", "property": "band gap", "method": {"name": "HSE06, without phonons or spin–orbit coupling, but for the values that name the coupling", "program": "dft", "known_error": "In our tests HSE06 closed several narrow gaps, of up to 0.3 eV, and an optical one of 0.75 eV. A zero can also be false where the real crystal has a lower symmetry."}, "notes": ["The calculation keeps the crystal's symmetry, so it could miss a gap that needs orbitals or charges to order, or atoms to pair."], "structure": {"cell": {"a": 7.224, "b": 4.807, "c": 7.997, "beta": 102.47}, "sites": [["Rb", "2e", 0.0917, 0.25, 0.3648], ["Rb", "2e", 0.2129, 0.25, 0.9729], ["Au", "2e", 0.6085, 0.25, 0.3362], ["Cd", "2e", 0.5622, 0.25, 0.6863], ["O", "2e", 0.8496, 0.25, 0.8043]], "relaxed_in": "r²SCAN+rVV10", "starting_structure": "a calculated one from the Alexandria database"}, "values": {"band_gap_eV": 0.0, "band_gap_with_spin_orbit_eV": 0.0}, "ground_state": {"method": "r²SCAN+rVV10", "program": "dft", "energy_above_hull_meV_per_atom": 78, "band_gap_eV": 0.0, "band_gap_with_spin_orbit_eV": 0.0, "magnetic_order": "none"}, "notes_on_the_results": {"notes": ["When HSE06 is made self-consistent with spin–orbit coupling, there is still no gap."]}, "run_times": {"this_property": ["HSE06 single point with band energies (10 atoms, 54 k-points, bands at 7 k-points): 36 s on 16 vCPUs (Intel Xeon).", "r²SCAN+SOC single point with band energies (10 atoms, 120 k-points, with a search for the band edges over many further k-points): 33 s on 16 vCPUs (Intel Xeon).", "HSE06+SOC single point with band energies (10 atoms, 54 k-points, bands at 4 k-points): 4.6 min on 32 vCPUs (Intel Xeon).", "r²SCAN single point (10 atoms, 36 k-points): 15 s on 4 vCPUs (Intel Xeon).", "r²SCAN single point (10 atoms, 336 k-points): 21 s on 16 vCPUs (Intel Xeon).", "r²SCAN single point with band energies (10 atoms, 168 k-points, bands at 251 k-points): 20 s on 16 vCPUs (Intel Xeon).", "Together these used 3.0 vCPU-hours."]}}